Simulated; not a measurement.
{"formula": "BeGeSb2", "space_group": "I-42d", "property": "piezoelectric response", "method": {"name": "r²SCAN+rVV10, from the Berry phases and stresses of strained cells, the Born charges and the vibrations at Γ, at 0 K, with the response to a field in r²SCAN", "program": "dft", "known_error": "In our tests of r²SCAN on three crystals like wurtzite, d₃₃ was 2 to 20% from the measured one, and a soft crystal's coefficients, or those whose electrons' and atoms' parts largely cancel, can be much further off."}, "notes": ["The coefficients are the independent ones of one domain, in Voigt's notation, with x along a and y in the plane of a and b. e is for a held strain, and d for a free crystal.", "The remaining notes are on the crystal's structure and ground state.", "With spin–orbit coupling a gap in r²SCAN+rVV10 is usually too narrow, so it needn't be nearer the real one than the gap without."], "caution": "Some of these results are doubtful; see the notes after them.", "structure": {"cell": {"a": 5.845, "c": 11.744}, "sites": [["Be", "4a", 0, 0, 0], ["Ge", "4b", 0, 0, 0.5], ["Sb", "8d", 0.22, 0.25, 0.125]], "relaxed_in": "r²SCAN+rVV10", "starting_structure": "a calculated one from the Alexandria database"}, "values": {"largest_longitudinal_e_C_per_m2": 0.06, "largest_longitudinal_d_pC_per_N": 0.6, "largest_shear_d_pC_per_N": 1.2, "size_of_hydrostatic_d_pC_per_N": 0.0, "largest_longitudinal_g_mV_m_per_N": 4.6, "largest_thickness_coupling_k2_percent": 0.0, "largest_shear_thickness_coupling_k2_percent": 0.0, "largest_clamped_film_e31f_C_per_m2": 0.06, "largest_harvesting_figure_GPa": 0.0, "e_C_per_m2": {"e14": -0.05, "e36": -0.06}, "d_pC_per_N": {"d14": -1.0, "d36": -1.2}, "elastic_constants_GPa": {"C11": 101, "C12": 41.2, "C13": 38.8, "C33": 102, "C44": 50.6, "C66": 52.2}}, "ground_state": {"method": "r²SCAN+rVV10", "program": "dft", "energy_above_hull_meV_per_atom": 15, "magnetic_order": "none"}, "notes_on_the_results": {"notes": ["The longitudinal e is largest in size along (x, y, z) = (0.58, 0.58, 0.58), at −0.06 C/m². Of that, −0.22 comes from the electrons with the atoms held, and +0.16 from the atoms' shifts.", "A plate's most nearly longitudinal thickness vibration has a coupling k² of under 0.1%, however the plate is cut. A shear thickness vibration's k² is under 0.1% in any cut.", "In a film that its substrate holds in the plane, the transverse coefficient e₃₁,f, which is the charge on its faces for a stretch in the plane, is up to 0.06 C/m² in size, with the film's normal along c. With that normal, e₃₁,f is −0.06 C/m² for a stretch along (x, y, z) = (0.71, 0.71, 0.00), against +0.06 for one across that. Of the −0.06, −0.22 comes from the electrons with the atoms held, and +0.16 from the atoms' shifts. The harvesting figure e₃₁,f²/ε is under 0.1 GPa.", "In size, the largest longitudinal d is 0.6 pC/N, along (x, y, z) = (0.58, 0.58, 0.58). The largest voltage coefficient g of a plate with electrodes on its faces, which is d over the free crystal's permittivity, both along its normal, is 4.6 mV m/N, along (x, y, z) = (0.58, 0.58, 0.58). The largest shear coefficient of any cut is 1.2 pC/N in size, with the field along c, and the shear in the plane normal to the field. The crystal isn't polar, so an equal pressure on all sides gives no polarisation.", "No total e here reaches 0.1 C/m², and two programs' values can differ by 0.02 C/m², so e and the figures that follow from it are rough.", "Spin–orbit coupling closes the gap in r²SCAN+rVV10, so these values, which leave it out, may be far off.", "The remaining notes are on the crystal's structure and ground state.", "In r²SCAN+rVV10, a gap as narrow as this crystal's is often half the real one, or less."]}, "run_times": {"this_property": ["r²SCAN+rVV10 finite-difference Γ-point phonons with their ground state (8 atoms, 200 k-points): 59 s on 16 vCPUs (AMD EPYC).", "r²SCAN DFPT permittivity and Born charges with their ground state (8 atoms, 200 k-points, further k-points of its own for the field's response): 77 s on 16 vCPUs (AMD EPYC).", "r²SCAN+rVV10 single point with Berry-phase polarisation (8 atoms, 8×8×8 k-mesh): 1.7 min on 4 vCPUs (AMD EPYC).", "r²SCAN+rVV10 single point with Berry-phase polarisation, 4 runs (8 atoms, 8×8×8 k-mesh): 29 to 58 s each on 16 vCPUs (AMD EPYC), summing to 2.9 min.", "Together these used 89 vCPU-minutes."]}}